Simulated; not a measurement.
{"formula": "Na3AgBr4", "space_group": "Pm-3m", "property": "band gap", "method": {"name": "HSE06, without phonons or spin–orbit coupling, but for the values that name the coupling", "program": "dft", "known_error": "In our tests on 80 compounds of Cu or Ag, HSE06 missed the measured gap by 0.35 eV on average, and was usually too narrow."}, "structure": {"cell": {"a": 5.842}, "sites": [["Na", "3c", 0, 0.5, 0.5], ["Ag", "1a", 0, 0, 0], ["Br", "1b", 0.5, 0.5, 0.5], ["Br", "3d", 0.5, 0, 0]], "relaxed_in": "r²SCAN+rVV10", "starting_structure": "a calculated one from the Alexandria database"}, "values": {"band_gap_eV": 2.68, "gap_type": "indirect", "valence_top_at": "R", "conduction_bottom_at": "Γ", "least_direct_gap_eV": 4.08, "least_direct_gap_at": "Γ", "band_gap_with_spin_orbit_eV": 2.66}, "ground_state": {"method": "r²SCAN+rVV10", "program": "dft", "energy_above_hull_meV_per_atom": 6, "band_gap_eV": 1.88, "magnetic_order": "none"}, "notes_on_the_results": {"notes": ["The gap with spin–orbit coupling is HSE06's, less the 0.02 eV that the coupling takes from the gap in r²SCAN on this structure."]}, "run_times": {"this_property": ["HSE06 single point with band energies (8 atoms, 54 k-points, bands at 1 k-point): 16 s on 16 vCPUs (Intel Xeon).", "r²SCAN single point, 2 runs (8 atoms): 6 s (54 k-points) and 7 s (256 k-points) on 4 vCPUs (Intel Xeon).", "r²SCAN single point with band energies, 2 runs (8 atoms, 54 k-points): 7 s (bands at 19 k-points) and 10 s (bands at 4 k-points) on 4 vCPUs (Intel Xeon).", "r²SCAN+SOC single point with band energies (8 atoms, 54 k-points, with a search for the band edges over many further k-points): 7 s on 16 vCPUs (AMD EPYC).", "Together these used 8.1 vCPU-minutes.", "Of these, the runs added for a study of the band edges with spin–orbit coupling (methods run: r²SCAN, r²SCAN+SOC) used 3.9 vCPU-minutes.", "A calculation may also rest on runs that weren't added for it."]}}